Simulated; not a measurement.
{"formula": "Cu2SO4", "space_group": "C2/c", "property": "orbital make-up of the electronic states", "method": {"name": "r²SCAN, with Löwdin's projections of the states", "program": "our DFT code", "known_error": "In our tests on 61 crystals, our DFT code and VASP agreed within 0.05 eV on a centre and 1 point on a share nine times in ten, but another choice of orbitals often changes a share by 10 to 60% of itself, and typically moves a centre by 0.1 eV, or by 0.3 for an early metal's d and 0.7 for a metal's p."}, "notes": ["Our DFT code projects the states on free atoms' orbitals, made orthogonal by Löwdin's method, and our own script averages over energy, so counts and shares are approximate.", "A shell's centre is the mean energy of the middle 80% of its filled states, over all its element's atoms, and its marks are the means around their 10% and 90% points. Its count includes its share of the bonds, so a formally empty shell has one too.", "Energies are from the valence-band top, and states are counted down to −12 eV. A shell may have gaps between its marks, so its centre is a mean and needn't be a level. Weight in a distant band can pull a mark far out, and the centre too.", "The shares of the highest filled and the lowest empty state are means over any states that are degenerate with them. Those within 0.3 eV can differ, since a flatter band nearby can outweigh that state.", "The remaining notes are on the crystal's structure and ground state.", "r²SCAN binds monovalent Cu in oxides too weakly against divalent Cu and the metal, by about 0.1 eV for each Cu atom in our test against measurement. So it makes Cu₂O unstable against CuO and Cu, though the real one is stable.", "r²SCAN puts Cu's and Ag's filled d levels too high, so such a compound's gap is typically 0.8 to 1.5 eV too narrow, and can close."], "caution": "Some of these results are doubtful; see the notes after them.", "values": {"filled_shells": {"Cu 3d": {"electrons_per_atom": 9.7, "centre_eV": -1.33, "lower_mark_eV": -2.6, "upper_mark_eV": -0.7}, "S 3p": {"electrons_per_atom": 1.3, "centre_eV": -9.53, "lower_mark_eV": -10.1, "upper_mark_eV": -6.5}, "O 2p": {"electrons_per_atom": 4.7, "centre_eV": -6.21, "lower_mark_eV": -9.7, "upper_mark_eV": -3.6}}, "shares_within_0.3_eV_of_the_valence_band_top_percent": {"Cu 3d": 80, "O 2p": 13, "the rest": 7}, "shares_within_0.3_eV_of_the_conduction_band_bottom_percent": {"Cu 3d": 24, "O 2p": 7, "S 3p": 1, "the rest": 68}, "shares_of_the_highest_filled_state_percent": {"Cu 3d": 76, "O 2p": 18, "the rest": 6}, "shares_of_the_lowest_empty_state_percent": {"Cu 3d": 27, "O 2p": 6, "S 3p": 1, "the rest": 66}}, "structure": {"cell": {"a": 9.125, "b": 4.644, "c": 9.672, "beta": 117.71}, "sites": [["Cu", "8f", 0.2298, 0.047, 0.083], ["S", "4e", 0, 0.9446, 0.25], ["O", "8f", 0.0783, 0.1337, 0.39], ["O", "8f", 0.1266, 0.238, 0.7353]], "relaxed_in": "r²SCAN", "starting_structure": "a calculated one from the Open Quantum Materials Database"}, "ground_state": {"method": "r²SCAN", "program": "our DFT code", "energy_above_hull_meV_per_atom": 101, "magnetic_order": "none"}, "notes_on_the_results": {"notes": ["What a shell has below the lowest energy that is counted, as in the 2s bands of N, O and F, is left out, so its count can be short. That limit may run through a band here, so the marks and centres of S 3p may depend on it.", "The rest of the states lies in shells that aren't named, such as most elements' outer s, or in no orbital, as between the atoms. At the conduction-band bottom it is so large that the named shells are a poor description. Most metals' empty p shells aren't projected on, so their neighbours' counts and shares take in part of that weight.", "The remaining notes are on the crystal's structure and ground state.", "Another structure of this formula, one from the Materials Project in space group Fddd, lies 27 meV per atom below the crystal."]}, "run_times": {"this_property": ["Our DFT code, r²SCAN single point with density of states (14 atoms, 6×6×6 k-mesh, 14×14×14 k-mesh for the density of states): 58 s on 16 vCPUs (AMD EPYC)."]}}